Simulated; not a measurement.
{"film": "amorphous In–Ga–Zn oxide (In:Ga:Zn = 3:1:2)", "defect": "one added H", "method": "Plane-wave PAW DFT in VASP 6.6.1, with the potentials In_d, Ga_d_GW, Zn, O and H, at 450 eV, in a periodic amorphous cell of about 72 metal atoms, made self-consistent at the one k-point (¼, ¼, ¼). Each run begins with a rough one in PBEsol, which in a charged cell gives a BRMIX warning, as it starts from neutral atoms. Every run is a single point at a structure that r²SCAN relaxed in our DFT code, in a cell that a learned potential had quenched. A defect's structure is a minimum from a search about one site. It needn't be the lowest there, nor its charge the stable one. The cell has one defect for about 100 O, and a uniform background cancels any charge. Its O are matched to the perfect film's by the least movement, which also names any vacant site, and a distance from the defect is from the nearest of that site and its H. The O K edge is the absorption of X-rays by one O's 1s electron, in the dipole approximation, as the mean of three polarisations. The cell is made self-consistent, without spin, with a whole 1s electron or half of one taken from that O and from the cell, in the meta-GGA r²SCAN or LAK. With that density held, the empty levels are found at four special k-points. A line's energy is its level, plus the cost in total energy of the whole hole in the same functional, plus one constant for each method, which puts crystalline ZnO's highest peak at 537.6 eV, the median of seven published spectra, which span 1.1 eV. Lines are Gaussians, 1 eV wide at half height, and there are no vibrations or excitations of a second electron. Everything is for 528 to 548 eV. The edge is where the cross-section first reaches 0.25 Mb, the mean energy is weighted by it, and a peak is a maximum that stands out by 3% of the highest. An initial-state shift is the depth of r²SCAN's 1s level with no hole, less the mean in the perfect cell. For that, the levels of the half of the atoms that lie furthest from the defect are aligned with the perfect cell's. The O is the hydroxyl's, or at a vacancy the one within 4 Å whose level the vacancy changes most, up or down. It's compared with the O at the same site of the perfect film. A film's spectrum would be the mean over all its O. The initial-state shifts aren't corrected for the charged defect's periodic images or background. In, Ga and Zn count as bonded to O within 2.65, 2.35 and 2.5 Å, and to H within 2.45, 2.2 and 2.25, and H to O within 1.3.", "film's_making": "The film is modelled by 7 cubic, periodic and stoichiometric cells of 168 atoms, with no surface and no hydrogen of their own. A learned potential cooled each from a melt, at 10 K/ps from 1,900 to 700 K, at no pressure. 1 more of this film's cells was dropped for beginning to crystallise. r²SCAN relaxed the cells to zero pressure, though a cube keeps a shear stress of about 1 GPa, and aged them: it put a vacancy (neutral, and +2) or a proton at each O, or a hydride beside each metal atom, relaxed, undid that and relaxed again, and kept any form that was over 0.04 eV lower with no O–O or metal–metal bond. A wider search can still find lower ones. A sputtered or ALD film isn't made so, and its structure may differ.", "known_errors": "At three sites in r²SCAN with a whole hole, a 3×3×3 mesh in place of the four k-points changed the cross-section by 1% on average, and moved the edge and peaks by at most 0.1 eV, though a faint peak can come or go. No larger cell was tried, and no second code has repeated a spectrum.", "lab_check": "Six measured peaks of crystalline β-Ga₂O₃, In₂O₃ and Mg(OH)₂ were compared with our nearest ones. On the scale that we had fixed beforehand, from the highest peaks of ZnO and MgO, r²SCAN's with a whole hole were 1.0 eV off on average, or 30% of the peaks' spacing, which misses our bar of 15%. That matched different peaks of MgO, so after seeing the spectra we set the scale here on ZnO alone. On it the miss is 0.5 eV (15%) with a whole hole in either functional, which is no fresh test. Half a hole does as well on the oxides, but gives no separate first peak in the hydroxide. The heights weren't checked, and we found no measured spectrum of a film like these or of a defect.", "series": "O K edges: added H atoms in amorphous In–Ga–Zn oxide (In:Ga:Zn = 3:1:2)", "cell": {"name": "cell 7, site 147", "atoms_with_no_defect": "In36 Ga12 Zn24 O96", "side_Å": 12.89, "film's_density_g/cm³": 6.19}, "charge": "+1", "hydrogen_is": "a hydroxyl", "atoms_within_4_Å_of_the_defect_or_described_below,_by_their_numbers_in_this_cell,_xyz_in_Å": "H 168: 0.00 0.00 0.00; O 114: 0.79 0.15 -0.56; O 136: -1.27 -1.23 0.98; Zn 71: 0.08 -0.89 2.34; In 23: 0.27 -1.49 -2.02; O 149: 1.56 -1.81 1.35; In 5: 0.34 1.63 -2.22; O 151: -1.12 -0.07 -2.57; O 131: -2.04 1.57 1.19; In 28: 2.51 0.64 1.19; Ga 44: -2.82 -0.21 0.82; O 94: 1.22 0.76 2.81; O 110: 1.45 2.80 0.60; O 137: -1.07 2.85 -1.23; O 147: -0.54 -3.11 -1.04; In 19: -0.61 3.31 0.91; O 78: 1.72 -0.45 -3.17; Zn 54: -2.83 2.32 -0.63; Zn 60: 3.22 0.08 -1.95; In 26: 1.00 -3.60 0.45; O 101: -3.68 0.54 -0.77; O 140: 2.55 1.96 -2.10; In 6: -2.09 -3.24 0.59; O 141: 3.91 0.15 -0.17; Zn 66: -3.10 -0.28 -2.44", "O": "atom 114", "is": "a hydroxyl's O", "neighbours_(and_how_many_O_each_metal_has)": "In at 2.25 Å (5 O), In at 2.27 Å (5 O), In at 2.51 Å (7 O); H at 0.979 Å", "from_the_defect_Å": 0.98, "in_the_perfect_film": "In at 2.13 Å (5 O), In at 2.17 Å (5 O), Zn at 2.20 Å (5 O), In at 2.22 Å (5 O)", "moved_from_there_Å": 0.36, "initial-state_shift_in_r²SCAN_eV": 0.95, "of_which_the_change_from_the_perfect_film_eV": 1.15, "absorption_in_the_perfect_film": {"cross-section_in_Mb_at_every_0.5_eV_from_528_eV": {"r²SCAN, whole hole": "0.00 0.00 0.00 0.00 0.03 0.14 0.40 0.67 0.78 0.78 0.67 0.52 0.46 0.47 0.51 0.54 0.60 0.74 0.85 0.84 0.76 0.70 0.60 0.58 0.60 0.61 0.56 0.49 0.45 0.42 0.39 0.38 0.38 0.34 0.29 0.27 0.31 0.36 0.37 0.37 0.37", "r²SCAN, half a hole": "0.00 0.00 0.00 0.02 0.08 0.24 0.48 0.70 0.87 0.91 0.78 0.61 0.51 0.52 0.55 0.55 0.65 0.83 0.98 1.00 0.94 0.82 0.74 0.71 0.74 0.75 0.71 0.65 0.58 0.52 0.48 0.48 0.45 0.37 0.32 0.34 0.39 0.40 0.41 0.43 0.40", "LAK, whole hole": "0.00 0.00 0.00 0.01 0.04 0.17 0.44 0.66 0.75 0.75 0.64 0.50 0.46 0.48 0.51 0.52 0.58 0.73 0.83 0.80 0.71 0.65 0.57 0.55 0.58 0.59 0.54 0.49 0.46 0.42 0.40 0.40 0.38 0.33 0.28 0.27 0.31 0.36 0.36 0.36 0.36"}, "peaks_in_eV_(and_Mb)": {"r²SCAN, whole hole": "532.3 (0.79), 537.2 (0.86), 540.2 (0.61)", "r²SCAN, half a hole": "532.3 (0.92), 537.3 (1.00), 540.3 (0.76)", "LAK, whole hole": "532.2 (0.76), 537.1 (0.83), 540.3 (0.59)"}, "edge_eV": {"r²SCAN, whole hole": 530.75, "r²SCAN, half a hole": 530.52, "LAK, whole hole": 530.67}, "mean_energy_eV": {"r²SCAN, whole hole": 538.3, "r²SCAN, half a hole": 538.36, "LAK, whole hole": 538.29}}, "absorption_with_the_defect": {"cross-section_in_Mb_at_every_0.5_eV_from_528_eV": {"r²SCAN, whole hole": "0.00 0.00 0.00 0.00 0.00 0.00 0.00 0.01 0.04 0.16 0.39 0.60 0.76 0.89 0.99 1.02 0.88 0.76 0.71 0.71 0.82 0.99 1.03 0.95 0.77 0.60 0.53 0.53 0.51 0.49 0.46 0.43 0.41 0.37 0.35 0.33 0.30 0.27 0.26 0.28 0.32", "r²SCAN, half a hole": "0.00 0.00 0.00 0.00 0.00 0.00 0.00 0.02 0.09 0.24 0.42 0.61 0.76 0.76 0.67 0.60 0.64 0.75 0.75 0.74 0.86 1.01 1.18 1.25 1.11 0.90 0.81 0.73 0.69 0.66 0.63 0.58 0.51 0.46 0.45 0.42 0.35 0.31 0.31 0.34 0.39", "LAK, whole hole": "0.00 0.00 0.00 0.00 0.00 0.00 0.00 0.01 0.04 0.13 0.35 0.57 0.77 0.94 1.07 1.10 0.88 0.72 0.67 0.67 0.76 0.94 1.00 0.93 0.76 0.61 0.51 0.51 0.51 0.49 0.46 0.44 0.42 0.39 0.35 0.33 0.30 0.27 0.25 0.27 0.31"}, "peaks_in_eV_(and_Mb)": {"r²SCAN, whole hole": "535.3 (1.04), 538.9 (1.04)", "r²SCAN, half a hole": "534.2 (0.78), 536.7 (0.77), 539.4 (1.25)", "LAK, whole hole": "535.3 (1.12), 538.9 (1.00)"}, "edge_eV": {"r²SCAN, whole hole": 532.72, "r²SCAN, half a hole": 532.54, "LAK, whole hole": 532.79}, "mean_energy_eV": {"r²SCAN, whole hole": 538.96, "r²SCAN, half a hole": 539.5, "LAK, whole hole": 538.95}}, "change_from_the_perfect_film_eV": {"edge": {"r²SCAN, whole hole": 1.97, "r²SCAN, half a hole": 2.01, "LAK, whole hole": 2.12}, "mean energy": {"r²SCAN, whole hole": 0.66, "r²SCAN, half a hole": 1.15, "LAK, whole hole": 0.67}}, "run_times": ["r²SCAN ground state, with core levels and field gradients, in VASP, 2 runs (168 to 169 atoms): 721 to 762 s each on 16 vCPUs (AMD EPYC).", "r²SCAN single point with a core hole, and its absorption at that density, in VASP, 2 runs (168 to 169 atoms): 2,419 to 2,858 s each on 16 vCPUs (AMD EPYC, Intel Xeon).", "r²SCAN single point with half a core hole, and its absorption at that density, in VASP, 2 runs (168 to 169 atoms): 2,160 to 2,252 s each on 16 vCPUs (AMD EPYC, Intel Xeon).", "LAK single point with a core hole, and its absorption at that density, in VASP, 2 runs (168 to 169 atoms): 1,538 to 3,119 s each on 16 vCPUs (AMD EPYC).", "LAK ground state, with core levels and field gradients, in VASP, 2 runs (168 to 169 atoms): 786 to 998 s each on 16 vCPUs (AMD EPYC)."]}